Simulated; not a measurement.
{"formula": "TbPaSe4", "space_group": "C2/m", "property": "electric field gradients and quadrupole couplings", "method": {"name": "r²SCAN+rVV10", "program": "our DFT code", "known_error": "In our tests on 74 crystals, 83 quadrupole couplings of various elements lay typically 10% from the measured ones, and within 25% four times in five, though small ones can be far off."}, "notes": ["The gradients are for atoms at rest. Vzz is the tensor's principal value of largest size. A site's number counts its element's sites in the structure's order. The gradients are calculated with harder PAW data than usual, which can change the gradients at elements other than Pa by about a tenth.", "Spin–orbit coupling is left out, which can move the gradients at and beside Pa. In our tests it moved some heavy elements' by next to nothing, and Bi's in Bi₂Se₃ by over half.", "The remaining notes are on the crystal's structure and ground state.", "Few compounds of Pa have been made, so a missing competing phase is likelier than usual.", "Tb is calculated as trivalent, with its 4f electrons held in the core, so their moment and levels are left out. Its PAW file is pslibrary's, regenerated with an added f projector that was set by agreement with VASP.", "The gap in r²SCAN+rVV10 is typically 20 to 30% too narrow, by our tests.", "With spin–orbit coupling a gap in r²SCAN+rVV10 is usually too narrow, so it needn't be nearer the real one than the gap without.", "The ground state's values with spin–orbit coupling are our DFT code's without it, plus the changes that VASP finds in r²SCAN, since our DFT code can't add it with our PAW files that hold 4f electrons in the core."], "caution": "Some of these results are doubtful; see the notes after them.", "structure": {"cell": {"a": 14.24, "b": 4.163, "c": 7.081, "beta": 120.29}, "sites": [["Tb", "2a", 0, 0, 0], ["Pa", "2d", 0, 0.5, 0.5], ["Se", "4i", 0.1242, 0, 0.7811], ["Se", "4i", 0.3778, 0, 0.6981]], "relaxed_in": "r²SCAN+rVV10", "starting_structure": "a calculated one from the Alexandria database"}, "values": {"sites": {"Tb": {"Vzz_1e21_V_per_m2": null}, "Pa": {"Vzz_1e21_V_per_m2": 19.8, "asymmetry": 0.33, "Vzz_axis": "at 77° to its shortest bond (to Se)"}, "Se1": {"Vzz_1e21_V_per_m2": 1.41, "asymmetry": 0.02}, "Se2": {"Vzz_1e21_V_per_m2": 2.2, "asymmetry": 0.88}}}, "ground_state": {"method": "r²SCAN+rVV10", "program": "our DFT code", "energy_above_hull_meV_per_atom": 30, "magnetic_order_without_4f_moments": "none"}, "notes_on_the_results": {"notes": ["In 10²¹ V/m², Vzz comes out as +6.29 (asymmetry 0.02) at Tb. That isn't given as a value, since the 4f electrons are frozen as a round shell, which leaves out their own gradient.", "Where the asymmetry is near 1, Vzz's sign and axis say little.", "The remaining notes are on the crystal's structure and ground state.", "The ground state's band edges weren't searched for again with spin–orbit coupling, so its gap with that may be too wide."]}, "run_times": {"this_property": ["Our DFT code, r²SCAN+rVV10 single point with electric field gradients (6 atoms, 225 k-points, 800 eV cutoff): 95 s on 4 vCPUs (Intel Xeon)."]}}